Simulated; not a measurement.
{"formula": "LaYIr2B2N2", "space_group": "P4mm", "property": "Bader charges", "method": {"name": "r²SCAN, with Bader's analysis of the density", "program": "our DFT code", "known_error": "In our tests on over 100 crystals, our DFT code's and VASP's mean charges of an element differed by 0.01 e in the median, and by about 0.3 e at most, in perchlorates, where our DFT code's match a calculation with all the electrons."}, "notes": ["Sites are numbered by element in the order of the structure's list, and are given only where an element's atoms differ by 0.05 e or more.", "A Bader charge is not an oxidation state: in a salt it's usually smaller, and in an alloy it also counts how the atoms share the space.", "Our own script averages the atoms' charges, and gives any maximum of the density on a bond between two like atoms of a non-metal or metalloid to those atoms.", "Electrons between the atoms, as in an electride, count as an atom's unless the density has a maximum there.", "The values leave out spin–orbit coupling."], "structure": {"cell": {"a": 3.802, "c": 7.522}, "sites": [["La", "1a", 0, 0, 0], ["Y", "1b", 0.5, 0.5, 0.3318], ["Ir", "2c", 0.5, 0, 0.6631], ["B", "1a", 0, 0, 0.5187], ["B", "1b", 0.5, 0.5, 0.8177], ["N", "1a", 0, 0, 0.3206], ["N", "1b", 0.5, 0.5, 0.019]], "relaxed_in": "r²SCAN", "starting_structure": "a calculated one from the Open Quantum Materials Database"}, "values": {"mean_charges_e": {"La": 1.8, "Y": 1.97, "Ir": -0.71, "B": 0.85, "N": -2.03}, "charges_of_unlike_sites_e": {"B1": 0.89, "B2": 0.82}, "mean_basin_volumes_Å3": {"La": 18.3, "Y": 14.1, "Ir": 17.6, "B": 5.0, "N": 15.6}}, "ground_state": {"method": "r²SCAN", "program": "our DFT code", "energy_above_hull_meV_per_atom": 20, "magnetic_order": "none"}, "run_times": {"this_property": ["Our DFT code, r²SCAN single point with Bader charges (8 atoms, 810 k-points): 29 s on 4 vCPUs (AMD EPYC)."]}}